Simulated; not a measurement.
{"series": "Permittivity and gap: perovskite CaTiO₃ with n times 1 K for Ca and 1 Ta for Ti, with its cations in a quasi-random order, stress-free", "what_changes": "the share", "about": "These values are gathered from the members' own records, and the series may have further members that aren't given here. A pair of members is compared in the methods that have both. The methods disagree on it if two put it in opposite orders, each by more than any stated margin, and it's otherwise too close to tell if one is within that margin. Signs are counted likewise. A percentage is null where the mean size is within the margin. Agreement between methods doesn't show that they're right.", "quantities": [{"quantity": "1000 over the mean static permittivity", "methods_and_checks": [{"for": ["n = 0"], "about": "DFT in VASP at 0 K, in small ordered cells, from structures that the learned potential PET-MAD proposed. Each functional has its own relaxations. A ferroelectric cell's permittivity is that of one frozen domain. So a dopant or strain that makes it more polar can lower it here, and yet raise it at room temperature, by bringing the Curie point nearer. No such permittivity has a check against measurements. Of the checks against measurements that bear on such cells, r²SCAN+rVV10 passed 2 and missed 2, as the members' records say. Undoped CaTiO₃'s permittivity in r²SCAN+rVV10 is about 290 to 590 along its axes, against a measured 170 at room temperature (quoted by Železný and others)."}, {"for": ["n = 1 in 8 formula units, Ca₇KTi₇TaO₂₄", "n = 2 in 8 formula units, Ca₆K₂Ti₆Ta₂O₂₄", "n = 4 in 8 formula units, Ca₄K₄Ti₄Ta₄O₂₄"], "about": "DFT in VASP at 0 K, in small ordered cells, from structures that the learned potential PET-MAD proposed. Each functional has its own relaxations. A ferroelectric cell's permittivity is that of one frozen domain. So a dopant or strain that makes it more polar can lower it here, and yet raise it at room temperature, by bringing the Curie point nearer. No such permittivity has a check against measurements. Of the checks against measurements that bear on such cells, r²SCAN+rVV10 passed 2 and missed 3, as the members' records say. It missed the check of changes with doping and alloying. A doped cell is one arrangement in one shape of cell, either of which can decide the sign of a change. Undoped CaTiO₃'s permittivity in r²SCAN+rVV10 is about 290 to 590 along its axes, against a measured 170 at room temperature (quoted by Železný and others)."}], "members": [{"member": "n = 0", "note": "In PBEsol a direction is too flat to resolve, so the value may be as low as 0. Its own record lists a doubt.", "r²SCAN+rVV10": 2.0, "PBEsol": 0.2, "LDA": 5.2}, {"member": "n = 1 in 8 formula units, Ca₇KTi₇TaO₂₄", "note": "Its own record lists a doubt.", "r²SCAN+rVV10": 5.7, "PBEsol": 6.0}, {"member": "n = 2 in 8 formula units, Ca₆K₂Ti₆Ta₂O₂₄", "note": "As the cell repeats, its added K and Ta atoms form endless rows of sites under 4 Å apart. Its own record lists a doubt."}, {"member": "n = 4 in 8 formula units, Ca₄K₄Ti₄Ta₄O₂₄", "note": "As the cell repeats, its added K and Ta atoms form an endless network of sites under 4 Å apart. Its own record lists a doubt."}]}, {"quantity": "the permittivity between fields of ±1 MV/cm along the most polarisable axis", "methods_and_checks": [{"for": ["n = 0"], "about": "DFT in VASP at 0 K, in small ordered cells, from structures that the learned potential PET-MAD proposed. Each functional has its own relaxations. Of the checks against measurements that bear on such cells, r²SCAN+rVV10 passed none and missed 1, as the members' records say."}, {"for": ["n = 1 in 8 formula units, Ca₇KTi₇TaO₂₄", "n = 2 in 8 formula units, Ca₆K₂Ti₆Ta₂O₂₄", "n = 4 in 8 formula units, Ca₄K₄Ti₄Ta₄O₂₄"], "about": "DFT in VASP at 0 K, in small ordered cells, from structures that the learned potential PET-MAD proposed. Each functional has its own relaxations. Of the checks against measurements that bear on such cells, r²SCAN+rVV10 passed none and missed 1, as the members' records say. A doped cell is one arrangement in one shape of cell, either of which can decide the sign of a change."}], "members": [{"member": "n = 0", "note": "Its own record lists a doubt.", "r²SCAN+rVV10": 191.0, "PBEsol": 208.0, "LDA": 149.0}, {"member": "n = 1 in 8 formula units, Ca₇KTi₇TaO₂₄", "note": "Its own record lists a doubt.", "r²SCAN+rVV10": 165.0, "PBEsol": 176.0}, {"member": "n = 2 in 8 formula units, Ca₆K₂Ti₆Ta₂O₂₄", "note": "As the cell repeats, its added K and Ta atoms form endless rows of sites under 4 Å apart. Its own record lists a doubt."}, {"member": "n = 4 in 8 formula units, Ca₄K₄Ti₄Ta₄O₂₄", "note": "As the cell repeats, its added K and Ta atoms form an endless network of sites under 4 Å apart. The field switches it in PBEsol. Its own record lists a doubt."}]}, {"quantity": "the gap, in eV", "methods_and_checks": [{"for": ["n = 0"], "about": "DFT in VASP at 0 K, in small ordered cells, from structures that the learned potential PET-MAD proposed. Each functional has its own relaxations, but for the hybrids and any G₀W₀, which are on the r²SCAN+rVV10 structures. Of the checks against measurements that bear on such cells, HSE06 passed 1 and missed none, as the members' records say."}, {"for": ["n = 1 in 8 formula units, Ca₇KTi₇TaO₂₄", "n = 2 in 8 formula units, Ca₆K₂Ti₆Ta₂O₂₄", "n = 4 in 8 formula units, Ca₄K₄Ti₄Ta₄O₂₄"], "about": "DFT in VASP at 0 K, in small ordered cells, from structures that the learned potential PET-MAD proposed. Each functional has its own relaxations, but for the hybrids and any G₀W₀, which are on the r²SCAN+rVV10 structures. Of the checks against measurements that bear on such cells, HSE06 passed 1 and missed none, as the members' records say. A doped cell is one arrangement in one shape of cell, either of which can decide the sign of a change."}], "members": [{"member": "n = 0", "note": "Its own record lists a doubt.", "r²SCAN+rVV10": 2.84, "PBEsol": 2.43, "LDA": 2.42, "HSE06": 3.97, "dielectric-dependent hybrid": 3.86}, {"member": "n = 1 in 8 formula units, Ca₇KTi₇TaO₂₄", "note": "Its own record lists a doubt.", "r²SCAN+rVV10": 2.72, "PBEsol": 2.37, "LDA": 2.33, "HSE06": 3.88, "dielectric-dependent hybrid": 3.85}, {"member": "n = 2 in 8 formula units, Ca₆K₂Ti₆Ta₂O₂₄", "note": "As the cell repeats, its added K and Ta atoms form endless rows of sites under 4 Å apart. Its own record lists a doubt.", "r²SCAN+rVV10": 2.76, "PBEsol": 2.38, "LDA": 2.36, "HSE06": 3.91, "dielectric-dependent hybrid": 3.96}, {"member": "n = 4 in 8 formula units, Ca₄K₄Ti₄Ta₄O₂₄", "note": "As the cell repeats, its added K and Ta atoms form an endless network of sites under 4 Å apart. Its own record lists a doubt.", "r²SCAN+rVV10": 2.63, "PBEsol": 2.28, "LDA": 2.23, "HSE06": 3.71, "dielectric-dependent hybrid": 3.82}], "agreement": {"margin": 0.02, "all methods": {"on_each_member's_sign": {"agree": 4, "disagree": 0}, "on_each_pair's_order": {"agree": 3, "disagree": 1, "too_close_to_tell": 2}}, "PBEsol against r²SCAN+rVV10": {"on_each_member's_sign": {"agree": 4, "disagree": 0}, "on_each_pair's_order": {"agree": 5, "disagree": 0, "too_close_to_tell": 1}, "mean_difference": -0.372, "mean_absolute_difference_as_percent_of_the_mean_size": 13.6, "mean_absolute_difference_in_changes_between_members_as_percent_of_their_mean_size": 31.3}, "LDA against r²SCAN+rVV10": {"on_each_member's_sign": {"agree": 4, "disagree": 0}, "on_each_pair's_order": {"agree": 6, "disagree": 0}, "mean_difference": -0.402, "mean_absolute_difference_as_percent_of_the_mean_size": 14.7, "mean_absolute_difference_in_changes_between_members_as_percent_of_their_mean_size": 13.4}, "HSE06 against r²SCAN+rVV10": {"on_each_member's_sign": {"agree": 4, "disagree": 0}, "on_each_pair's_order": {"agree": 6, "disagree": 0}, "mean_difference": 1.13, "mean_absolute_difference_as_percent_of_the_mean_size": 41.3, "mean_absolute_difference_in_changes_between_members_as_percent_of_their_mean_size": 38.8}, "dielectric-dependent hybrid against r²SCAN+rVV10": {"on_each_member's_sign": {"agree": 4, "disagree": 0}, "on_each_pair's_order": {"agree": 4, "disagree": 1, "too_close_to_tell": 1}, "mean_difference": 1.14, "mean_absolute_difference_as_percent_of_the_mean_size": 41.5, "mean_absolute_difference_in_changes_between_members_as_percent_of_their_mean_size": 89.6}}}]}